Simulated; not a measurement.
{"title": "The residual resistivity of Al (fcc) with Cu on sites of Al, 5.8 for each 100 of all its sites", "composition, at.%": {"Al": 94.2, "Cu": 5.8}, "the perfect crystal": "Al (fcc), Fm-3m (225)", "series": ["The residual resistivity of Al (fcc) with Cu on sites of Al", "The residual resistivity of Al (fcc) with defects, about 6 for each 100 of all the crystal's sites", "The residual resistivity of metals with Cu on sites of the host, about 6 for each 100 of all the crystal's sites"], "method": "The Kubo–Greenwood formula, summed by our own script on the levels and velocities of plane-wave PAW DFT in VASP 6.6.1, in r²SCAN, PBEsol and LDA, all on structures that PBEsol relaxed at 400 eV on 2×2×2 k-points. Each method has one self-consistent run on each cell, on 8 other inequivalent k-points, at 400 eV, with a Gaussian smearing of 0.1 eV and the PBE PAW datasets Al and Cu. The runs have no spin, and no moments were tried. A periodic cell conducts perfectly by itself, so each one's conductivity, as a mean over directions, was summed with an added scattering rate η of 0.1 to 0.5 eV (a Lorentzian's half width), and fitted to 1/(ρ + aη) + cη. The result is the cells' mean ρ, and the extrapolation is our own. The atoms are at rest, so it leaves out phonons, as well as grain boundaries, surfaces, spin–orbit coupling and localisation beyond the cell.", "structures found by": "Three supercells of different shapes each had 208 Al sites. In each, 12 random Al atoms were replaced by Cu. Each cell was shaken and relaxed on the learned potential PET-MAD, and PBEsol then relaxed its atoms and its cell. The disorder is frozen in, and wasn't annealed. We didn't calculate whether the crystal would hold so much, or would hold it in this form, so a real film may instead have other defects, clusters or a second phase.", "our tests": "We compared about 680 of our results with about 3 defects for each 100 sites, in PBEsol, with the dilute limit by another method and program, which they needn't match exactly. In hosts with ample carriers, about 530 defects with no spin gave a median of 0.99 times that limit, with four fifths between 0.78 and 1.22 times, and all between 0.3 and 2.5. Another 70 weak scatterers, whose limit is under 5 µΩ·cm, gave 0.8 to 2.3 times, and 34 that were run with spin 0.2 to 1.9. In semimetals and other hosts with few carriers, 46 gave 0.1 to 3.3 times. That leaves out the cases that we call unresolved and ten whose guests lay in another place, and no larger amount was compared. The functionals share these errors, so their spread is no bound on them.", "lab check": "This method narrowly passed its lab check on crystals. r²SCAN (or PBEsol, for three with moments) was off by a factor of 1.32 on average, where our limit for passing is 1.35, against the measured residual resistivities of 21 crystals with 2 to 26% of vacancies or solutes. It gave 0.6 to 1.3 times the measured value, but 3.5 times for one nitride whose perfect crystal is unstable. It put in the right order all ten pairs that differ only in amount, and whose measured values differ by over 20%. None had interstitials or exchanged atoms, and none was of NiAl, TiN, Ru, Mo, Rh or Ir.", "results": {"r²SCAN": {"the residual resistivity, in µΩ·cm": 3.6, "the same from each cell alone, µΩ·cm": [3.9, 3.9, 3.0], "the same from η of 0.2 to 0.6 eV, µΩ·cm": 4.0, "the same for the perfect crystal, which should give zero, µΩ·cm": 0.0, "states at the Fermi level, per eV and atom": 0.33, "the perfect crystal's states there": 0.41}, "PBEsol": {"the residual resistivity, in µΩ·cm": 3.5, "the same from each cell alone, µΩ·cm": [3.8, 3.8, 2.8], "the same from η of 0.2 to 0.6 eV, µΩ·cm": 3.9, "the same for the perfect crystal, which should give zero, µΩ·cm": 0.1, "states at the Fermi level, per eV and atom": 0.37, "the perfect crystal's states there": 0.43}, "LDA": {"the residual resistivity, in µΩ·cm": 3.4, "the same from each cell alone, µΩ·cm": [3.8, 3.7, 2.7], "the same from η of 0.2 to 0.6 eV, µΩ·cm": 3.8, "the same for the perfect crystal, which should give zero, µΩ·cm": 0.1, "states at the Fermi level, per eV and atom": 0.37, "the perfect crystal's states there": 0.42}}, "the methods' range, as % of their mean": 6, "the resistivity over the number of defects for each 100 of all the sites, µΩ·cm": {"r²SCAN": 0.62, "PBEsol": 0.61, "LDA": 0.59}, "each element's rough share of the states at the Fermi level within the atoms' spheres, in r²SCAN, %": {"Al": 84, "Cu": 16}, "the relaxed cells, in PBEsol": {"density, g/cm³": 3.05, "the perfect crystal's density, g/cm³": 2.76, "swelling over the perfect crystal with as many sites, % by volume (unsure by 0.5 points or more)": -2.2, "the largest principal strain of any cell against the perfect crystal, at equal volumes, % (unsure by up to 2 points)": 0.5, "rms move of the atoms from their sites, Å": 0.05, "shortest and typical distance from an atom of the first element to the nearest of the second, Å": {"Cu–Cu": [2.84, 3.64], "Cu–Al": [2.64, 2.73], "Al–Al": [2.67, 2.78]}}, "the first cell": {"vectors, Å": [[4.02, -9.964, 10.015], [3.972, -7.93, -11.958], [13.952, 5.948, 0.017]], "atoms, Å": [["Al", 17.92, -3.98, -9.94], ["Al", 17.94, -5.97, -7.93], ["Al", 17.94, -7.97, -5.92], ["Al", 15.95, -11.93, -3.9], ["Al", 17.93, -9.99, -3.88], ["Al", 19.93, -7.98, -3.91], ["Al", 15.95, -13.88, -1.9], ["Al", 19.91, -9.98, -1.92], ["Al", 11.91, -5.92, -9.93], ["Al", 13.93, -3.93, -9.97], ["Al", 15.9, -1.97, -9.98], ["Al", 9.99, -9.94, -7.9], ["Al", 11.91, -7.95, -7.89], ["Al", 13.92, -5.96, -7.95], ["Al", 15.95, -3.97, -7.93], ["Al", 9.98, -11.93, -5.98], ["Al", 11.98, -10.02, -5.98], ["Al", 13.95, -7.97, -5.95], ["Al", 15.95, -5.96, -5.94], ["Al", 17.96, -3.98, -5.9], ["Al", 10.0, -13.89, -3.95], ["Al", 12.0, -11.92, -3.97], ["Al", 13.96, -9.99, -3.96], ["Al", 15.95, -7.98, -3.94], ["Al", 17.97, -5.95, -3.93], ["Al", 10.01, -15.88, -1.92], ["Al", 11.99, -13.87, -1.91], ["Al", 13.93, -11.94, -1.89], ["Al", 15.96, -9.98, -1.9], ["Al", 17.91, -7.96, -1.9], ["Al", 15.96, -11.96, 0.07], ["Al", 17.91, -9.97, 0.03], ["Al", 19.95, -7.97, 0.04], ["Al", 5.99, -7.93, -9.94], ["Al", 7.98, -5.92, -9.89], ["Al", 9.81, -3.81, -9.79], ["Al", 5.98, -9.93, -7.96], ["Al", 8.01, -7.96, -7.9], ["Al", 9.93, -5.96, -7.93], ["Al", 11.92, -3.94, -7.97], ["Al", 13.95, -1.97, -7.93], ["Al", 15.92, 0.0, -7.98], ["Al", 5.99, -11.88, -5.91], ["Al", 7.98, -9.92, -5.93], ["Al", 11.91, -5.98, -5.96], ["Al", 13.93, -3.97, -5.95], ["Al", 15.95, -1.96, -5.91], ["Al", 7.97, -11.88, -3.96], ["Al", 10.0, -9.93, -4.0], ["Al", 11.95, -7.99, -4.01], ["Al", 13.95, -6.0, -3.95], ["Al", 15.94, -4.0, -3.94], ["Al", 8.0, -13.91, -1.94], ["Al", 10.01, -11.92, -1.93], ["Al", 11.99, -9.97, -1.93], ["Al", 13.99, -8.0, -1.91], ["Al", 15.96, -6.01, -1.92], ["Al", 17.96, -3.98, -1.99], ["Al", 8.01, -15.9, 0.05], ["Al", 10.09, -13.88, 0.1], ["Al", 13.97, -10.03, 0.08], ["Al", 17.93, -6.01, 0.04], ["Al", 15.94, -9.97, 2.01], ["Al", 17.92, -7.99, 2.01], ["Al", 3.98, -7.93, -7.95], ["Al", 6.01, -5.93, -7.94], ["Al", 5.97, -7.97, -5.93], ["Al", 8.0, -5.96, -5.98], ["Al", 9.91, -3.93, -6.06], ["Al", 11.91, -1.98, -6.0], ["Al", 13.96, 0.0, -5.95], ["Al", 7.99, -7.98, -4.01], ["Al", 9.96, -5.99, -4.01], ["Al", 11.93, -3.98, -3.99], ["Al", 13.98, -1.95, -3.96], ["Al", 5.99, -11.89, -2.0], ["Al", 7.97, -9.93, -2.01], ["Al", 9.98, -7.98, -1.97], ["Al", 11.96, -5.99, -1.98], ["Al", 13.96, -3.98, -1.97], ["Al", 15.96, -1.94, -1.97], ["Al", 7.99, -11.93, 0.03], ["Al", 10.02, -9.98, 0.04], ["Al", 11.97, -7.96, 0.04], ["Al", 13.99, -6.01, 0.03], ["Al", 15.96, -3.98, 0.01], ["Al", 8.0, -13.93, 2.04], ["Al", 10.07, -11.98, 2.0], ["Al", 12.03, -10.03, 1.99], ["Al", 14.01, -7.98, 1.99], ["Al", 15.96, -6.02, 1.99], ["Al", 17.95, -4.0, 2.02], ["Al", 13.96, -9.99, 4.0], ["Al", 15.97, -7.99, 4.05], ["Al", 17.96, -6.01, 4.04], ["Al", 3.97, -5.96, -5.94], ["Al", 6.03, -3.96, -6.0], ["Al", 8.01, -2.02, -6.06], ["Al", 3.98, -7.94, -3.96], ["Al", 6.0, -5.94, -3.98], ["Al", 7.99, -3.95, -3.95], ["Al", 9.92, -2.0, -3.95], ["Al", 11.93, -0.01, -3.98], ["Al", 13.99, 1.93, -3.96], ["Al", 5.98, -7.98, -2.02], ["Al", 7.98, -5.99, -1.99], ["Al", 9.94, -3.96, -1.98], ["Al", 11.98, -1.98, -1.97], ["Al", 14.01, -0.01, -1.97], ["Al", 5.98, -9.95, 0.03], ["Al", 7.99, -7.97, 0.02], ["Al", 9.97, -5.97, 0.03], ["Al", 11.97, -3.99, 0.02], ["Al", 14.0, -1.96, 0.02], ["Al", 6.0, -11.96, 2.04], ["Al", 8.02, -9.97, 2.03], ["Al", 10.0, -7.96, 2.04], ["Al", 11.97, -5.98, 2.04], ["Al", 13.98, -3.99, 2.02], ["Al", 15.96, -1.97, 2.0], ["Al", 8.03, -11.97, 4.04], ["Al", 10.03, -9.99, 4.01], ["Al", 11.98, -7.98, 4.02], ["Al", 13.97, -5.99, 4.03], ["Al", 15.97, -4.0, 4.02], ["Al", 13.96, -7.97, 6.05], ["Al", 15.98, -6.0, 6.05], ["Al", 17.96, -4.01, 6.04], ["Al", 15.94, 1.94, -5.94], ["Al", 3.96, -4.01, -3.97], ["Al", 6.03, -2.0, -3.96], ["Al", 7.97, -0.04, -3.97], ["Al", 3.95, -5.97, -1.99], ["Al", 6.0, -3.96, -1.98], ["Al", 9.93, -0.04, -1.98], ["Al", 11.96, 1.97, -1.97], ["Al", 13.96, 3.94, -1.97], ["Al", 3.97, -7.91, -0.01], ["Al", 6.01, -5.96, 0.01], ["Al", 7.97, -3.95, -0.02], ["Al", 9.93, -2.0, 0.0], ["Al", 11.94, -0.02, 0.02], ["Al", 13.99, 1.94, 0.02], ["Al", 6.0, -7.95, 2.02], ["Al", 8.0, -5.94, 2.05], ["Al", 9.94, -3.98, 2.03], ["Al", 11.95, -2.02, 2.03], ["Al", 13.98, -0.02, 2.0], ["Al", 6.01, -9.95, 4.03], ["Al", 8.02, -7.96, 4.03], ["Al", 9.95, -5.88, 4.06], ["Al", 11.96, -4.0, 4.05], ["Al", 13.96, -2.01, 4.02], ["Al", 15.96, -0.02, 4.05], ["Al", 6.02, -11.95, 6.03], ["Al", 8.03, -9.96, 6.03], ["Al", 10.0, -7.97, 6.01], ["Al", 11.95, -5.95, 6.03], ["Al", 13.99, -4.01, 6.03], ["Al", 15.96, -2.03, 6.05], ["Al", 11.98, -7.95, 8.04], ["Al", 13.96, -5.96, 8.08], ["Al", 15.94, -4.02, 8.08], ["Al", 2.0, -4.04, -1.99], ["Al", 3.98, -2.0, -1.99], ["Al", 6.02, -0.02, -1.98], ["Al", 3.97, -4.02, 0.0], ["Al", 6.02, -2.0, -0.01], ["Al", 7.97, -0.04, 0.0], ["Al", 9.95, 1.96, 0.03], ["Al", 11.93, 3.98, 0.02], ["Al", 3.98, -5.97, 1.98], ["Al", 6.02, -3.98, 2.03], ["Al", 7.97, -2.03, 2.08], ["Al", 9.93, -0.04, 2.04], ["Al", 11.96, 1.97, 2.02], ["Al", 4.01, -7.95, 4.01], ["Al", 6.03, -5.94, 4.01], ["Al", 9.93, -2.11, 4.07], ["Al", 11.96, -0.04, 4.02], ["Al", 6.03, -7.94, 6.01], ["Al", 8.04, -5.88, 5.97], ["Al", 11.94, -2.07, 6.03], ["Al", 6.02, -9.95, 8.02], ["Al", 8.03, -7.94, 8.01], ["Al", 9.99, -5.93, 8.0], ["Al", 2.01, -1.99, 0.0], ["Al", 4.01, 0.01, 0.01], ["Al", 5.97, 2.04, 0.04], ["Al", 2.0, -4.01, 1.98], ["Al", 4.02, -2.0, 2.01], ["Al", 5.99, -0.01, 2.01], ["Al", 3.98, -3.98, 4.01], ["Al", 4.01, -5.97, 6.02], ["Al", 4.01, -7.97, 8.03], ["Al", 3.98, -7.93, -11.95], ["Cu", 17.93, -11.92, -1.91], ["Cu", 9.95, -7.97, -5.96], ["Cu", 11.97, -11.9, 0.05], ["Cu", 15.95, -8.02, 0.04], ["Cu", 13.97, -11.9, 2.08], ["Cu", 7.94, -3.97, -7.93], ["Cu", 6.0, -9.92, -3.98], ["Cu", 15.95, -0.02, -3.99], ["Cu", 15.94, -0.01, 0.04], ["Cu", 7.98, -1.99, -1.98], ["Cu", 7.97, -3.98, 4.0], ["Cu", 9.98, -3.99, 6.03]]}, "run_times": ["relaxations with the learned potential PET-MAD, and not DFT, 4 runs (208 atoms): 45 to 49 s each on 4 vCPUs (AMD EPYC).", "PBEsol relaxation, in VASP, 4 runs (208 atoms): 243 to 1,000 s each on 32 vCPUs (AMD EPYC).", "r²SCAN single point with optical matrix elements, in VASP, 6 runs (208 atoms): 614 to 3,215 s each on 32 vCPUs (AMD EPYC).", "PBEsol single point with optical matrix elements, in VASP, 6 runs (208 atoms): 307 to 1,773 s each on 32 vCPUs (AMD EPYC, Intel Xeon).", "LDA single point with optical matrix elements, in VASP, 6 runs (208 atoms): 200 to 1,623 s each on 32 vCPUs (AMD EPYC, Intel Xeon)."]}